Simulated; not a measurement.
{"formula": "Sc5Bi3S", "space_group": "P6_3/mcm", "property": "surface energy and work function", "of": {"face": "(1 0 -1 0)", "termination": "Bi, with Sc at 0.48 Å beneath it as cut"}, "method": {"name": "r²SCAN on a slab", "program": "dft", "known_error": "In our r²SCAN tests on four faces of Fe and Ni, work functions were 0.25 to 1.0 eV too low, and Fe's mean surface energy matched measurement; other magnets' are untested."}, "notes": ["The slab was started in the crystal's magnetic order, and no other was tried at the face.", "The surface stress is rough: in our test on one face of a metal, it went from 0.8 to 1.9 N/m with the mesh and the thickness.", "The moments are sizes, for each element's outermost atoms, however deep those lie. Each is within a sphere whose radius is about 0.4 of its atom's shortest bond, so a change in that bond at the face changes the value by that alone.", "The cut breaks 22.1 Sc–Bi (3.08 to 3.09 Å) and 14.8 Sc–Sc (3.68 Å) bonds per nm², for the two new faces together.", "The slab is bare and stoichiometric. A learned potential (PET-OMat) chose its cut and starting positions, from which r²SCAN relaxed it. A reconstruction may have been missed, and no other thickness was tried.", "The values leave out spin–orbit coupling."], "caution": "The crystal's structure or ground state is in some doubt; see the notes after the results.", "values": {"surface_energy_J_per_m2": 0.81, "work_function_eV": 4.03, "tensile_surface_stress_averaged_over_directions_N_per_m": 1.6, "outer_atoms_move_out_from_slab_middle_A": {"Bi": 0.12}, "moment_within_spheres_of_topmost_atoms_μB": {"Sc": 0.58}, "their_moment_within_spheres_in_the_crystal_μB": {"Sc": 0.32}}, "structure": {"cell": {"a": 8.64, "c": 6.271}, "sites": [["Sc", "4d", "1/3", "2/3", 0], ["Sc", "6g", 0.2447, 0, 0.25], ["Bi", "6g", 0.6021, 0, 0.25], ["S", "2b", 0, 0, 0]], "relaxed_in": "r²SCAN", "starting_structure": "a guess, made by putting other elements into another crystal's structure, and relaxing or resizing it with learned potentials", "slab": {"atoms": 36, "thickness_A": 15.0, "surface_cell": {"a": 6.27, "b": 8.64, "gamma": 90.0}}}, "ground_state": {"method": "r²SCAN", "program": "dft", "energy_above_hull_meV_per_atom": 18, "magnetic_order": "ferromagnetic", "kind_of_order_is_decided_in_this_method": false}, "notes_on_the_results": {"notes": ["The remaining notes are on the crystal's structure and ground state.", "The magnetic order is undecided, since the lowest states are too close to rank with confidence. DFT often gives a metal weak moments that the real one lacks, so this one's may not be real."]}, "run_times": {"this_property": ["The learned potential PET-OMat, first guess at the structure, which DFT may not use (18 atoms): 9 s on 4 vCPUs (AMD EPYC).", "The learned potential PET-OMat, screening and relaxations of candidate slabs, 3 runs (at most 96 atoms): from 48 s (1 face) to 85 s (12 faces) on 16 vCPUs, summing to 3.4 min.", "r²SCAN relaxation in a fixed cell, 5 runs (spin-polarised, cell with vacuum): from 91 s (36 atoms, 30 k-points, 4 steps) to 8.5 min (90 atoms, 12 k-points, 6 steps) on 16 vCPUs (AMD EPYC), summing to 20 min.", "r²SCAN single point, 9 runs (spin-polarised): from 48 s (18 atoms, 539 k-points) to 9.2 min (90 atoms, 24 k-points, cell with vacuum) on 16 vCPUs (AMD EPYC), summing to 37 min.", "Together these used 16 vCPU-hours.", "These runs were for 5 cuts of its faces together."]}}